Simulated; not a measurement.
{"series": "A molecule breaks one of a surface atom's bonds (the etchant: HF; the proton's relay: none; the surface: amorphous Si₃N₄ with 4.3 NH₂ and 4.3 NH per nm²; the site: 3; the atom's end groups at first: F; the kind of bond: one to the solid; the earlier steps' gas: HF)", "what_changes": "the number of earlier steps on that atom", "about": "These values are gathered from the members' own records, and the series may have further members that aren't given here. A pair of members is compared in the methods that have both. The methods disagree on it if two put it in opposite orders, each by more than any stated margin, and it's otherwise too close to tell if one is within that margin. Signs are counted likewise. A percentage is null where the mean size is within the margin. Agreement between methods doesn't show that they're right.", "quantities": [{"quantity": "the barrier from the lowest earlier minimum on the surface to the saddle, in eV", "methods_and_checks": [{"for": ["0, (*N)₃SiF, bond to *N (a back bond)"], "about": "Plane-wave PAW DFT on slabs in VASP 6.6.1, with no zero-point terms. A learned potential proposed the structures, r²SCAN+rVV10 converged them, and any other method is a single point on those. Where 17 saddles from the same search were set against experiments, mostly for small molecules on silicon and metals, r²SCAN+rVV10's energy from the gas was off by 0.38 eV on average (70% of their mean size), and too low in 16. Against seven measured activation energies of eliminations from silanes, halodisilanes and germanes in the gas, r²SCAN+rVV10 with zero-point terms was off by 0.18 eV on average (8%), and missed our mark on the changes between like reactions (0.28 eV off, or about 100% of their mean size). On those molecules ωB97M-V (7%) and CCSD(T) (5%) met our marks. The highest step of one atom's removal didn't predict the measured activation energies of eight whole etches of Si and SiO₂, and missed our mark. Three of those, all by halogens or their atoms, had a stage for which no path to a stable product was found, and the other five were off by 0.8 eV on average (about 80%). These checks, and any counts of repeated searches, are from calculations in our DFT code, another code. The quickest 26 of 28 steps that were searched afresh in both codes had the same sort of outcome, though in one a search found only a part of the path. Their r²SCAN+rVV10 barriers and other energies differed by a mean 0.018 eV (under 2%), and by at most 0.05 eV but for two reaction energies (0.13 and 0.28 eV), whose searches probably found different products. The other 2 weren't compared. RPBE has no dispersion term, so can put a state that dispersion binds, as it does a large adsorbed molecule, far too high. The methods' agreement is therefore also counted without it."}, {"for": ["1, (*N)₂SiF₂, bond to *N (a back bond)", "2, (*N)SiF₃, bond to *N (a back bond)"], "about": "Plane-wave PAW DFT on slabs in VASP 6.6.1, with no zero-point terms. A learned potential proposed the structures, r²SCAN+rVV10 converged them, and any other method is a single point on those. Where 17 saddles from the same search were set against experiments, mostly for small molecules on silicon and metals, r²SCAN+rVV10's energy from the gas was off by 0.38 eV on average (70% of their mean size), and too low in 16. Against seven measured activation energies of eliminations from silanes, halodisilanes and germanes in the gas, r²SCAN+rVV10 with zero-point terms was off by 0.18 eV on average (8%), and missed our mark on the changes between like reactions (0.28 eV off, or about 100% of their mean size). On those molecules ωB97M-V (7%) and CCSD(T) (5%) met our marks. The highest step of one atom's removal didn't predict the measured activation energies of eight whole etches of Si and SiO₂, and missed our mark. Three of those, all by halogens or their atoms, had a stage for which no path to a stable product was found, and the other five were off by 0.8 eV on average (about 80%). These checks, and any counts of repeated searches, are from calculations in our DFT code, another code. The quickest 26 of 28 steps that were searched afresh in both codes had the same sort of outcome, though in one a search found only a part of the path. Their r²SCAN+rVV10 barriers and other energies differed by a mean 0.018 eV (under 2%), and by at most 0.05 eV but for two reaction energies (0.13 and 0.28 eV), whose searches probably found different products. The other 2 weren't compared. RPBE has no dispersion term, so can put a state that dispersion binds, as it does a large adsorbed molecule, far too high. The methods' agreement is therefore also counted without it. A value “on a cluster” is a hybrid's on the slab, corrected to the named method on a cluster that is cut from it, and so isn't independent of that hybrid's."}], "members": [{"member": "0, (*N)₃SiF, bond to *N (a back bond)", "note": "Its own record lists a doubt. In its adsorbed complex a proton is shared or has passed to a base.", "r²SCAN+rVV10": 2.02, "HSE06-D3(BJ)": 2.12, "rev-vdW-DF2": 1.97, "RPBE": 2.08}, {"member": "1, (*N)₂SiF₂, bond to *N (a back bond)", "note": "Its own record lists a doubt. In its adsorbed complex a proton is shared or has passed to a base.", "r²SCAN+rVV10": 1.48, "CCSD(T) on a cluster": 1.53, "HSE06-D3(BJ)": 1.57, "rev-vdW-DF2": 1.43, "RPBE": 1.51, "ωB97M-V on a cluster": 1.48}, {"member": "2, (*N)SiF₃, bond to *N (a back bond)", "note": "Only a part of the step has a saddle."}], "agreement": {"margin": 0.03, "all methods but RPBE and CCSD(T) on a cluster and ωB97M-V on a cluster": {"on_each_member's_sign": {"agree": 2, "disagree": 0}, "on_each_pair's_order": {"agree": 1, "disagree": 0}}, "all methods": {"on_each_member's_sign": {"agree": 2, "disagree": 0}, "on_each_pair's_order": {"agree": 1, "disagree": 0}}, "HSE06-D3(BJ) against r²SCAN+rVV10": {"on_each_member's_sign": {"agree": 2, "disagree": 0}, "on_each_pair's_order": {"agree": 1, "disagree": 0}, "mean_difference": 0.095, "mean_absolute_difference_as_percent_of_the_mean_size": 5.4, "mean_absolute_difference_in_changes_between_members_as_percent_of_their_mean_size": 1.9}, "rev-vdW-DF2 against r²SCAN+rVV10": {"on_each_member's_sign": {"agree": 2, "disagree": 0}, "on_each_pair's_order": {"agree": 1, "disagree": 0}, "mean_difference": -0.05, "mean_absolute_difference_as_percent_of_the_mean_size": 2.9, "mean_absolute_difference_in_changes_between_members_as_percent_of_their_mean_size": 0.0}, "RPBE against r²SCAN+rVV10": {"on_each_member's_sign": {"agree": 2, "disagree": 0}, "on_each_pair's_order": {"agree": 1, "disagree": 0}, "mean_difference": 0.045, "mean_absolute_difference_as_percent_of_the_mean_size": 2.6, "mean_absolute_difference_in_changes_between_members_as_percent_of_their_mean_size": 5.6}}}, {"quantity": "the largest rise on the whole way from the reactants to the products, any desorption included, in eV", "methods_and_checks": [{"for": ["0, (*N)₃SiF, bond to *N (a back bond)"], "about": "Plane-wave PAW DFT on slabs in VASP 6.6.1, with no zero-point terms. A learned potential proposed the structures, r²SCAN+rVV10 converged them, and any other method is a single point on those. Where 17 saddles from the same search were set against experiments, mostly for small molecules on silicon and metals, r²SCAN+rVV10's energy from the gas was off by 0.38 eV on average (70% of their mean size), and too low in 16. Against seven measured activation energies of eliminations from silanes, halodisilanes and germanes in the gas, r²SCAN+rVV10 with zero-point terms was off by 0.18 eV on average (8%), and missed our mark on the changes between like reactions (0.28 eV off, or about 100% of their mean size). On those molecules ωB97M-V (7%) and CCSD(T) (5%) met our marks. The highest step of one atom's removal didn't predict the measured activation energies of eight whole etches of Si and SiO₂, and missed our mark. Three of those, all by halogens or their atoms, had a stage for which no path to a stable product was found, and the other five were off by 0.8 eV on average (about 80%). These checks, and any counts of repeated searches, are from calculations in our DFT code, another code. The quickest 26 of 28 steps that were searched afresh in both codes had the same sort of outcome, though in one a search found only a part of the path. Their r²SCAN+rVV10 barriers and other energies differed by a mean 0.018 eV (under 2%), and by at most 0.05 eV but for two reaction energies (0.13 and 0.28 eV), whose searches probably found different products. The other 2 weren't compared. RPBE has no dispersion term, so can put a state that dispersion binds, as it does a large adsorbed molecule, far too high. The methods' agreement is therefore also counted without it."}, {"for": ["1, (*N)₂SiF₂, bond to *N (a back bond)", "2, (*N)SiF₃, bond to *N (a back bond)"], "about": "Plane-wave PAW DFT on slabs in VASP 6.6.1, with no zero-point terms. A learned potential proposed the structures, r²SCAN+rVV10 converged them, and any other method is a single point on those. Where 17 saddles from the same search were set against experiments, mostly for small molecules on silicon and metals, r²SCAN+rVV10's energy from the gas was off by 0.38 eV on average (70% of their mean size), and too low in 16. Against seven measured activation energies of eliminations from silanes, halodisilanes and germanes in the gas, r²SCAN+rVV10 with zero-point terms was off by 0.18 eV on average (8%), and missed our mark on the changes between like reactions (0.28 eV off, or about 100% of their mean size). On those molecules ωB97M-V (7%) and CCSD(T) (5%) met our marks. The highest step of one atom's removal didn't predict the measured activation energies of eight whole etches of Si and SiO₂, and missed our mark. Three of those, all by halogens or their atoms, had a stage for which no path to a stable product was found, and the other five were off by 0.8 eV on average (about 80%). These checks, and any counts of repeated searches, are from calculations in our DFT code, another code. The quickest 26 of 28 steps that were searched afresh in both codes had the same sort of outcome, though in one a search found only a part of the path. Their r²SCAN+rVV10 barriers and other energies differed by a mean 0.018 eV (under 2%), and by at most 0.05 eV but for two reaction energies (0.13 and 0.28 eV), whose searches probably found different products. The other 2 weren't compared. RPBE has no dispersion term, so can put a state that dispersion binds, as it does a large adsorbed molecule, far too high. The methods' agreement is therefore also counted without it. A value “on a cluster” is a hybrid's on the slab, corrected to the named method on a cluster that is cut from it, and so isn't independent of that hybrid's."}], "members": [{"member": "0, (*N)₃SiF, bond to *N (a back bond)", "note": "Its own record lists a doubt. In its adsorbed complex a proton is shared or has passed to a base.", "r²SCAN+rVV10": 2.02, "HSE06-D3(BJ)": 2.12, "rev-vdW-DF2": 1.97, "RPBE": 2.08}, {"member": "1, (*N)₂SiF₂, bond to *N (a back bond)", "note": "Its own record lists a doubt. In its adsorbed complex a proton is shared or has passed to a base.", "r²SCAN+rVV10": 1.48, "CCSD(T) on a cluster": 1.53, "HSE06-D3(BJ)": 1.57, "rev-vdW-DF2": 1.43, "RPBE": 1.51, "ωB97M-V on a cluster": 1.48}, {"member": "2, (*N)SiF₃, bond to *N (a back bond)", "note": "Only a part of the step has a saddle."}], "agreement": {"margin": 0.03, "all methods but RPBE and CCSD(T) on a cluster and ωB97M-V on a cluster": {"on_each_member's_sign": {"agree": 2, "disagree": 0}, "on_each_pair's_order": {"agree": 1, "disagree": 0}}, "all methods": {"on_each_member's_sign": {"agree": 2, "disagree": 0}, "on_each_pair's_order": {"agree": 1, "disagree": 0}}, "HSE06-D3(BJ) against r²SCAN+rVV10": {"on_each_member's_sign": {"agree": 2, "disagree": 0}, "on_each_pair's_order": {"agree": 1, "disagree": 0}, "mean_difference": 0.095, "mean_absolute_difference_as_percent_of_the_mean_size": 5.4, "mean_absolute_difference_in_changes_between_members_as_percent_of_their_mean_size": 1.9}, "rev-vdW-DF2 against r²SCAN+rVV10": {"on_each_member's_sign": {"agree": 2, "disagree": 0}, "on_each_pair's_order": {"agree": 1, "disagree": 0}, "mean_difference": -0.05, "mean_absolute_difference_as_percent_of_the_mean_size": 2.9, "mean_absolute_difference_in_changes_between_members_as_percent_of_their_mean_size": 0.0}, "RPBE against r²SCAN+rVV10": {"on_each_member's_sign": {"agree": 2, "disagree": 0}, "on_each_pair's_order": {"agree": 1, "disagree": 0}, "mean_difference": 0.045, "mean_absolute_difference_as_percent_of_the_mean_size": 2.6, "mean_absolute_difference_in_changes_between_members_as_percent_of_their_mean_size": 5.6}}}, {"quantity": "the saddle's energy from the gas, in eV", "methods_and_checks": [{"for": ["0, (*N)₃SiF, bond to *N (a back bond)"], "about": "Plane-wave PAW DFT on slabs in VASP 6.6.1, with no zero-point terms. A learned potential proposed the structures, r²SCAN+rVV10 converged them, and any other method is a single point on those. Where 17 saddles from the same search were set against experiments, mostly for small molecules on silicon and metals, r²SCAN+rVV10's energy from the gas was off by 0.38 eV on average (70% of their mean size), and too low in 16. Against seven measured activation energies of eliminations from silanes, halodisilanes and germanes in the gas, r²SCAN+rVV10 with zero-point terms was off by 0.18 eV on average (8%), and missed our mark on the changes between like reactions (0.28 eV off, or about 100% of their mean size). On those molecules ωB97M-V (7%) and CCSD(T) (5%) met our marks. The highest step of one atom's removal didn't predict the measured activation energies of eight whole etches of Si and SiO₂, and missed our mark. Three of those, all by halogens or their atoms, had a stage for which no path to a stable product was found, and the other five were off by 0.8 eV on average (about 80%). These checks, and any counts of repeated searches, are from calculations in our DFT code, another code. The quickest 26 of 28 steps that were searched afresh in both codes had the same sort of outcome, though in one a search found only a part of the path. Their r²SCAN+rVV10 barriers and other energies differed by a mean 0.018 eV (under 2%), and by at most 0.05 eV but for two reaction energies (0.13 and 0.28 eV), whose searches probably found different products. The other 2 weren't compared. RPBE has no dispersion term, so can put a state that dispersion binds, as it does a large adsorbed molecule, far too high. The methods' agreement is therefore also counted without it."}, {"for": ["1, (*N)₂SiF₂, bond to *N (a back bond)", "2, (*N)SiF₃, bond to *N (a back bond)"], "about": "Plane-wave PAW DFT on slabs in VASP 6.6.1, with no zero-point terms. A learned potential proposed the structures, r²SCAN+rVV10 converged them, and any other method is a single point on those. Where 17 saddles from the same search were set against experiments, mostly for small molecules on silicon and metals, r²SCAN+rVV10's energy from the gas was off by 0.38 eV on average (70% of their mean size), and too low in 16. Against seven measured activation energies of eliminations from silanes, halodisilanes and germanes in the gas, r²SCAN+rVV10 with zero-point terms was off by 0.18 eV on average (8%), and missed our mark on the changes between like reactions (0.28 eV off, or about 100% of their mean size). On those molecules ωB97M-V (7%) and CCSD(T) (5%) met our marks. The highest step of one atom's removal didn't predict the measured activation energies of eight whole etches of Si and SiO₂, and missed our mark. Three of those, all by halogens or their atoms, had a stage for which no path to a stable product was found, and the other five were off by 0.8 eV on average (about 80%). These checks, and any counts of repeated searches, are from calculations in our DFT code, another code. The quickest 26 of 28 steps that were searched afresh in both codes had the same sort of outcome, though in one a search found only a part of the path. Their r²SCAN+rVV10 barriers and other energies differed by a mean 0.018 eV (under 2%), and by at most 0.05 eV but for two reaction energies (0.13 and 0.28 eV), whose searches probably found different products. The other 2 weren't compared. RPBE has no dispersion term, so can put a state that dispersion binds, as it does a large adsorbed molecule, far too high. The methods' agreement is therefore also counted without it. A value “on a cluster” is a hybrid's on the slab, corrected to the named method on a cluster that is cut from it, and so isn't independent of that hybrid's."}], "members": [{"member": "0, (*N)₃SiF, bond to *N (a back bond)", "note": "Its own record lists a doubt. In its adsorbed complex a proton is shared or has passed to a base.", "r²SCAN+rVV10": 1.13, "HSE06-D3(BJ)": 1.32, "rev-vdW-DF2": 1.11, "RPBE": 1.6}, {"member": "1, (*N)₂SiF₂, bond to *N (a back bond)", "note": "Its own record lists a doubt. In its adsorbed complex a proton is shared or has passed to a base.", "r²SCAN+rVV10": 0.74, "CCSD(T) on a cluster": 1.04, "HSE06-D3(BJ)": 0.91, "rev-vdW-DF2": 0.71, "RPBE": 1.16, "ωB97M-V on a cluster": 0.92}, {"member": "2, (*N)SiF₃, bond to *N (a back bond)", "note": "Only a part of the step has a saddle."}], "agreement": {"margin": 0.03, "all methods but RPBE and CCSD(T) on a cluster and ωB97M-V on a cluster": {"on_each_member's_sign": {"agree": 2, "disagree": 0}, "on_each_pair's_order": {"agree": 1, "disagree": 0}}, "all methods": {"on_each_member's_sign": {"agree": 2, "disagree": 0}, "on_each_pair's_order": {"agree": 1, "disagree": 0}}, "HSE06-D3(BJ) against r²SCAN+rVV10": {"on_each_member's_sign": {"agree": 2, "disagree": 0}, "on_each_pair's_order": {"agree": 1, "disagree": 0}, "mean_difference": 0.18, "mean_absolute_difference_as_percent_of_the_mean_size": 19.3, "mean_absolute_difference_in_changes_between_members_as_percent_of_their_mean_size": 5.1}, "rev-vdW-DF2 against r²SCAN+rVV10": {"on_each_member's_sign": {"agree": 2, "disagree": 0}, "on_each_pair's_order": {"agree": 1, "disagree": 0}, "mean_difference": -0.025, "mean_absolute_difference_as_percent_of_the_mean_size": 2.7, "mean_absolute_difference_in_changes_between_members_as_percent_of_their_mean_size": 2.6}, "RPBE against r²SCAN+rVV10": {"on_each_member's_sign": {"agree": 2, "disagree": 0}, "on_each_pair's_order": {"agree": 1, "disagree": 0}, "mean_difference": 0.445, "mean_absolute_difference_as_percent_of_the_mean_size": 47.6, "mean_absolute_difference_in_changes_between_members_as_percent_of_their_mean_size": 12.8}}}, {"quantity": "the adsorption energy, in eV", "methods_and_checks": [{"for": ["0, (*N)₃SiF, bond to *N (a back bond)"], "about": "Plane-wave PAW DFT on slabs in VASP 6.6.1, with no zero-point terms. A learned potential proposed the structures, r²SCAN+rVV10 converged them, and any other method is a single point on those. Where 17 saddles from the same search were set against experiments, mostly for small molecules on silicon and metals, r²SCAN+rVV10's energy from the gas was off by 0.38 eV on average (70% of their mean size), and too low in 16. Against seven measured activation energies of eliminations from silanes, halodisilanes and germanes in the gas, r²SCAN+rVV10 with zero-point terms was off by 0.18 eV on average (8%), and missed our mark on the changes between like reactions (0.28 eV off, or about 100% of their mean size). On those molecules ωB97M-V (7%) and CCSD(T) (5%) met our marks. The highest step of one atom's removal didn't predict the measured activation energies of eight whole etches of Si and SiO₂, and missed our mark. Three of those, all by halogens or their atoms, had a stage for which no path to a stable product was found, and the other five were off by 0.8 eV on average (about 80%). These checks, and any counts of repeated searches, are from calculations in our DFT code, another code. The quickest 26 of 28 steps that were searched afresh in both codes had the same sort of outcome, though in one a search found only a part of the path. Their r²SCAN+rVV10 barriers and other energies differed by a mean 0.018 eV (under 2%), and by at most 0.05 eV but for two reaction energies (0.13 and 0.28 eV), whose searches probably found different products. The other 2 weren't compared. RPBE has no dispersion term, so can put a state that dispersion binds, as it does a large adsorbed molecule, far too high. The methods' agreement is therefore also counted without it."}, {"for": ["1, (*N)₂SiF₂, bond to *N (a back bond)", "2, (*N)SiF₃, bond to *N (a back bond)"], "about": "Plane-wave PAW DFT on slabs in VASP 6.6.1, with no zero-point terms. A learned potential proposed the structures, r²SCAN+rVV10 converged them, and any other method is a single point on those. Where 17 saddles from the same search were set against experiments, mostly for small molecules on silicon and metals, r²SCAN+rVV10's energy from the gas was off by 0.38 eV on average (70% of their mean size), and too low in 16. Against seven measured activation energies of eliminations from silanes, halodisilanes and germanes in the gas, r²SCAN+rVV10 with zero-point terms was off by 0.18 eV on average (8%), and missed our mark on the changes between like reactions (0.28 eV off, or about 100% of their mean size). On those molecules ωB97M-V (7%) and CCSD(T) (5%) met our marks. The highest step of one atom's removal didn't predict the measured activation energies of eight whole etches of Si and SiO₂, and missed our mark. Three of those, all by halogens or their atoms, had a stage for which no path to a stable product was found, and the other five were off by 0.8 eV on average (about 80%). These checks, and any counts of repeated searches, are from calculations in our DFT code, another code. The quickest 26 of 28 steps that were searched afresh in both codes had the same sort of outcome, though in one a search found only a part of the path. Their r²SCAN+rVV10 barriers and other energies differed by a mean 0.018 eV (under 2%), and by at most 0.05 eV but for two reaction energies (0.13 and 0.28 eV), whose searches probably found different products. The other 2 weren't compared. RPBE has no dispersion term, so can put a state that dispersion binds, as it does a large adsorbed molecule, far too high. The methods' agreement is therefore also counted without it. A value “on a cluster” is a hybrid's on the slab, corrected to the named method on a cluster that is cut from it, and so isn't independent of that hybrid's."}], "members": [{"member": "0, (*N)₃SiF, bond to *N (a back bond)", "note": "Its own record lists a doubt. In its adsorbed complex a proton is shared or has passed to a base.", "r²SCAN+rVV10": -0.89, "HSE06-D3(BJ)": -0.8, "rev-vdW-DF2": -0.86, "RPBE": -0.48}, {"member": "1, (*N)₂SiF₂, bond to *N (a back bond)", "note": "Its own record lists a doubt. In its adsorbed complex a proton is shared or has passed to a base.", "r²SCAN+rVV10": -0.74, "CCSD(T) on a cluster": -0.49, "HSE06-D3(BJ)": -0.66, "rev-vdW-DF2": -0.72, "RPBE": -0.36, "ωB97M-V on a cluster": -0.56}, {"member": "2, (*N)SiF₃, bond to *N (a back bond)", "note": "Its own record lists a doubt.", "r²SCAN+rVV10": -0.89, "CCSD(T) on a cluster": -0.82, "HSE06-D3(BJ)": -0.84, "rev-vdW-DF2": -0.85, "RPBE": -0.52, "ωB97M-V on a cluster": -0.85}], "agreement": {"margin": 0.03, "all methods but RPBE and CCSD(T) on a cluster and ωB97M-V on a cluster": {"on_each_member's_sign": {"agree": 3, "disagree": 0}, "on_each_pair's_order": {"agree": 2, "disagree": 0, "too_close_to_tell": 1}}, "all methods": {"on_each_member's_sign": {"agree": 3, "disagree": 0}, "on_each_pair's_order": {"agree": 2, "disagree": 0, "too_close_to_tell": 1}}, "HSE06-D3(BJ) against r²SCAN+rVV10": {"on_each_member's_sign": {"agree": 3, "disagree": 0}, "on_each_pair's_order": {"agree": 2, "disagree": 0, "too_close_to_tell": 1}, "mean_difference": 0.0733, "mean_absolute_difference_as_percent_of_the_mean_size": 8.7, "mean_absolute_difference_in_changes_between_members_as_percent_of_their_mean_size": 26.7}, "rev-vdW-DF2 against r²SCAN+rVV10": {"on_each_member's_sign": {"agree": 3, "disagree": 0}, "on_each_pair's_order": {"agree": 2, "disagree": 0, "too_close_to_tell": 1}, "mean_difference": 0.03, "mean_absolute_difference_as_percent_of_the_mean_size": 3.6, "mean_absolute_difference_in_changes_between_members_as_percent_of_their_mean_size": 13.3}, "RPBE against r²SCAN+rVV10": {"on_each_member's_sign": {"agree": 3, "disagree": 0}, "on_each_pair's_order": {"agree": 2, "disagree": 0, "too_close_to_tell": 1}, "mean_difference": 0.387, "mean_absolute_difference_as_percent_of_the_mean_size": 46.0, "mean_absolute_difference_in_changes_between_members_as_percent_of_their_mean_size": 26.7}, "CCSD(T) on a cluster against r²SCAN+rVV10": {"on_each_member's_sign": {"agree": 2, "disagree": 0}, "on_each_pair's_order": {"agree": 1, "disagree": 0}, "mean_difference": 0.16, "mean_absolute_difference_as_percent_of_the_mean_size": 19.6, "mean_absolute_difference_in_changes_between_members_as_percent_of_their_mean_size": 120.0}, "ωB97M-V on a cluster against r²SCAN+rVV10": {"on_each_member's_sign": {"agree": 2, "disagree": 0}, "on_each_pair's_order": {"agree": 1, "disagree": 0}, "mean_difference": 0.11, "mean_absolute_difference_as_percent_of_the_mean_size": 13.5, "mean_absolute_difference_in_changes_between_members_as_percent_of_their_mean_size": 93.3}}}, {"quantity": "the reaction energy, in eV", "methods_and_checks": [{"for": ["0, (*N)₃SiF, bond to *N (a back bond)"], "about": "Plane-wave PAW DFT on slabs in VASP 6.6.1, with no zero-point terms. A learned potential proposed the structures, r²SCAN+rVV10 converged them, and any other method is a single point on those. Where 17 saddles from the same search were set against experiments, mostly for small molecules on silicon and metals, r²SCAN+rVV10's energy from the gas was off by 0.38 eV on average (70% of their mean size), and too low in 16. Against seven measured activation energies of eliminations from silanes, halodisilanes and germanes in the gas, r²SCAN+rVV10 with zero-point terms was off by 0.18 eV on average (8%), and missed our mark on the changes between like reactions (0.28 eV off, or about 100% of their mean size). On those molecules ωB97M-V (7%) and CCSD(T) (5%) met our marks. The highest step of one atom's removal didn't predict the measured activation energies of eight whole etches of Si and SiO₂, and missed our mark. Three of those, all by halogens or their atoms, had a stage for which no path to a stable product was found, and the other five were off by 0.8 eV on average (about 80%). These checks, and any counts of repeated searches, are from calculations in our DFT code, another code. The quickest 26 of 28 steps that were searched afresh in both codes had the same sort of outcome, though in one a search found only a part of the path. Their r²SCAN+rVV10 barriers and other energies differed by a mean 0.018 eV (under 2%), and by at most 0.05 eV but for two reaction energies (0.13 and 0.28 eV), whose searches probably found different products. The other 2 weren't compared. RPBE has no dispersion term, so can put a state that dispersion binds, as it does a large adsorbed molecule, far too high. The methods' agreement is therefore also counted without it."}, {"for": ["1, (*N)₂SiF₂, bond to *N (a back bond)", "2, (*N)SiF₃, bond to *N (a back bond)"], "about": "Plane-wave PAW DFT on slabs in VASP 6.6.1, with no zero-point terms. A learned potential proposed the structures, r²SCAN+rVV10 converged them, and any other method is a single point on those. Where 17 saddles from the same search were set against experiments, mostly for small molecules on silicon and metals, r²SCAN+rVV10's energy from the gas was off by 0.38 eV on average (70% of their mean size), and too low in 16. Against seven measured activation energies of eliminations from silanes, halodisilanes and germanes in the gas, r²SCAN+rVV10 with zero-point terms was off by 0.18 eV on average (8%), and missed our mark on the changes between like reactions (0.28 eV off, or about 100% of their mean size). On those molecules ωB97M-V (7%) and CCSD(T) (5%) met our marks. The highest step of one atom's removal didn't predict the measured activation energies of eight whole etches of Si and SiO₂, and missed our mark. Three of those, all by halogens or their atoms, had a stage for which no path to a stable product was found, and the other five were off by 0.8 eV on average (about 80%). These checks, and any counts of repeated searches, are from calculations in our DFT code, another code. The quickest 26 of 28 steps that were searched afresh in both codes had the same sort of outcome, though in one a search found only a part of the path. Their r²SCAN+rVV10 barriers and other energies differed by a mean 0.018 eV (under 2%), and by at most 0.05 eV but for two reaction energies (0.13 and 0.28 eV), whose searches probably found different products. The other 2 weren't compared. RPBE has no dispersion term, so can put a state that dispersion binds, as it does a large adsorbed molecule, far too high. The methods' agreement is therefore also counted without it. A value “on a cluster” is a hybrid's on the slab, corrected to the named method on a cluster that is cut from it, and so isn't independent of that hybrid's."}], "members": [{"member": "0, (*N)₃SiF, bond to *N (a back bond)", "note": "Its own record lists a doubt. In its adsorbed complex a proton is shared or has passed to a base. It's to the lowest product found, which is at another bond or site than the path. The path's own is +0.38 eV in r²SCAN+rVV10.", "r²SCAN+rVV10": -1.25, "HSE06-D3(BJ)": -1.06, "rev-vdW-DF2": -1.03, "RPBE": -0.58}, {"member": "1, (*N)₂SiF₂, bond to *N (a back bond)", "note": "Its own record lists a doubt. In its adsorbed complex a proton is shared or has passed to a base. It's to the lowest product found, which is at another bond or site than the path. The path's own is -0.22 eV in r²SCAN+rVV10. The lowest product also has Si63–N100 formed, which its energy includes.", "r²SCAN+rVV10": -1.43, "HSE06-D3(BJ)": -1.28, "rev-vdW-DF2": -1.27, "RPBE": -1.12}, {"member": "2, (*N)SiF₃, bond to *N (a back bond)", "note": "Its own record lists a doubt.", "r²SCAN+rVV10": -0.49, "CCSD(T) on a cluster": -0.52, "HSE06-D3(BJ)": -0.35, "rev-vdW-DF2": -0.45, "RPBE": -1.09, "ωB97M-V on a cluster": -0.4}], "agreement": {"margin": 0.03, "all methods but RPBE and CCSD(T) on a cluster and ωB97M-V on a cluster": {"on_each_member's_sign": {"agree": 3, "disagree": 0}, "on_each_pair's_order": {"agree": 3, "disagree": 0}}, "all methods": {"on_each_member's_sign": {"agree": 3, "disagree": 0}, "on_each_pair's_order": {"agree": 1, "disagree": 1, "too_close_to_tell": 1}}, "HSE06-D3(BJ) against r²SCAN+rVV10": {"on_each_member's_sign": {"agree": 3, "disagree": 0}, "on_each_pair's_order": {"agree": 3, "disagree": 0}, "mean_difference": 0.16, "mean_absolute_difference_as_percent_of_the_mean_size": 15.1, "mean_absolute_difference_in_changes_between_members_as_percent_of_their_mean_size": 5.3}, "rev-vdW-DF2 against r²SCAN+rVV10": {"on_each_member's_sign": {"agree": 3, "disagree": 0}, "on_each_pair's_order": {"agree": 3, "disagree": 0}, "mean_difference": 0.14, "mean_absolute_difference_as_percent_of_the_mean_size": 13.2, "mean_absolute_difference_in_changes_between_members_as_percent_of_their_mean_size": 19.1}, "RPBE against r²SCAN+rVV10": {"on_each_member's_sign": {"agree": 3, "disagree": 0}, "on_each_pair's_order": {"agree": 1, "disagree": 1, "too_close_to_tell": 1}, "mean_difference": 0.127, "mean_absolute_difference_as_percent_of_the_mean_size": 49.8, "mean_absolute_difference_in_changes_between_members_as_percent_of_their_mean_size": 135.1}}}]}